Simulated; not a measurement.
{"formula": "Sr2TiO(PO4)2", "space_group": "Cc", "property": "point defect", "of": {"defect": "Sr vacancy", "site": ["Sr", "4a", -0.0018, 0.0444, -0.0021]}, "method": {"name": "r²SCAN supercell at one k-point, searched from several starting structures in PBEsol, corrected for its size, and set against HSE06's band edges", "program": "VASP 6.6.1, with our DFT code for the band edges and the permittivity, our DFT code for the search for higher spins, and pydefect 0.10.1 for the correction", "known_error": "This sort of defect wasn't checked systematically, but donors' levels deeper than 0.1 eV were 0.4 eV from measured ones on average, and anion vacancies' 0.6 eV, and localised holes were up to 0.8 eV too deep; formation energies were 0.5 eV off for Schottky and Frenkel pairs, nearly all in halides, and a like calculation of neutral oxygen vacancies was 0.8 eV off."}, "notes": ["Only the nearest neighbours are listed, so longer bonds may be left out. In such a compound of Ti, HSE06's gap may be too wide as well as too narrow, and the levels' depths err with it. The edges' error also passes into the formation energies of charged states, and of those with a shallow or localised carrier.", "The remaining notes are on the crystal's structure and ground state.", "In a wide-gap oxide of Ti, V, Nb, Ta, Mo or W, the gap in r²SCAN is typically 0 to 15% below the measured edge of absorption, by our tests."], "caution": "Some of these results are doubtful; see the notes after them.", "structure": {"cell": {"a": 7.376, "b": 15.866, "c": 6.767, "beta": 120.54}, "sites": [["Sr", "4a", -0.0018, 0.0444, -0.0021], ["Sr", "4a", 0, 0.3758, 0.5], ["Ti", "4a", 0.2342, 0.2474, 0.2357], ["P", "4a", -0.0007, 0.1626, 0.5003], ["P", "4a", -0.0006, 0.4236, 0.0001], ["O", "4a", 0.0017, 0.2075, 0.0037], ["O", "4a", 0.11, 0.1068, 0.7135], ["O", "4a", 0.1219, 0.3643, 0.214], ["O", "4a", 0.1563, 0.2224, 0.4769], ["O", "4a", 0.1628, 0.4769, 0.9858], ["O", "4a", 0.3371, 0.0233, 0.5168], ["O", "4a", 0.3433, 0.2771, 0.0221], ["O", "4a", 0.3774, 0.1349, 0.2853], ["O", "4a", 0.3889, 0.3935, 0.7876]], "relaxed_in": "r²SCAN", "starting_structure": "a calculated one from the Materials Project"}, "values": {"host_band_gap_eV": 4.54, "stable_charges": null, "transition_levels": [{"charges": "+4/+2", "above_valence_band_eV": null, "below_conduction_band_eV": null}, {"charges": "+2/+1", "above_valence_band_eV": null, "below_conduction_band_eV": null}, {"charges": "+1/-1", "above_valence_band_eV": 1.25, "below_conduction_band_eV": 3.29}, {"charges": "-1/-2", "above_valence_band_eV": 1.52, "below_conduction_band_eV": 3.02, "kind": "hole localised at the defect"}], "formation_energy_with_fermi_level_at_valence_band_top_eV": {"+4": null, "+2": null, "+1": 2.45, "0": 3.78, "-1": 4.94, "-2": 6.46}, "formation_energy_with_fermi_level_in_mid_gap_eV": 1.93, "growth_for_these_energies": {"favours_the_defect": "most", "chemical_potentials_from_elements_at_0_K_eV": {"Sr": -6.87}, "in_equilibrium_with": ["O₂ gas at 1000 K and 1 bar", "solid SrTi(PO₄)₂ from the Materials Project"]}, "opposite_growth": {"chemical_potentials_from_elements_at_0_K_eV": {"Sr": -4.04}, "in_equilibrium_with": ["elemental P", "solid TiO₂ from the Materials Project", "solid Sr₃(PO₄)₂ from the Materials Project"], "adds_to_formation_energy_eV": 2.83}, "unpaired_electrons": {"+4": null, "+1": 1, "-1": 1, "-2": 0}, "capture_of_a_carrier": {"charge_before": -1, "captures": "electron", "zero_phonon_line_eV": 3.02, "relaxation_energy_eV": 1.31, "mean_phonon_energy_meV": 80, "huang_rhys_factor": 16.4, "classical_barrier_to_nonradiative_capture_eV": 0.56, "emission_peak_if_radiative_eV": 1.71, "emission_width_at_300_K_eV": 0.8}}, "ground_state": {"method": "r²SCAN", "program": "our DFT code", "energy_above_hull_meV_per_atom": 0, "magnetic_order": "none"}, "notes_on_the_results": {"notes": ["Charges from +4 to −2 were calculated, in a supercell of 84 atoms whose images lie 9.8 Å apart. There, at one mean-value k-point, away from Γ, VASP relaxed 74 defect structures with PBEsol, and then, with r²SCAN, the best at each charge that the defect held. A relaxation stops, often at its first step in the second functional, once it is predicted to gain under 4 meV more in the first or 8 meV in the second, and that gain is counted. One that runs out of steps may have up to 50 meV left. The size correction (after Kumagai and Oba) uses a static permittivity of 12 to 22 by axis. Of two sites it is on the one that is lowest at a charge of −2, by 0.22 eV in PBEsol. Its other charges were started only there, and on another site its levels may differ.", "Aligned by the mean electrostatic potential, HSE06's valence-band top lies 0.79 eV below r²SCAN's, and its conduction-band bottom 0.48 eV above r²SCAN's, whose gap is 3.26 eV with the supercell's settings. Unless it is said below, a deep level stays put while those edges move, so its depth changes by that edge's shift.", "The level (+4/+1) isn't settled: at a charge of +3, its electron might trap itself in so polar a crystal, and no distortion that would trap it was calculated. The charge of +1 may not be stable at all, since the state at a charge of +2 may lie lower. The level (+1/−1) takes more than one electron at once, but there the charge 0 lies 0.08 eV higher, so near that a negative U isn't shown. At the level (−1/−2) the hole is localised on a single O (one with 1 P and 2 Sr neighbours). Its energy is taken from the orbital that it empties, in the distorted cell with that orbital filled, since r²SCAN would spread it out, and moves with the valence-band top from r²SCAN to HSE06.", "At a charge of −2, its 11 nearest O (at first 2.59 to 3.13 Å away) move about 0.1 Å outwards. At a charge of +1, with one unpaired electron and 84% of the atoms' spin on two O, one O atom nearby moves 1.0 Å, and then has 1 O at 1.36 Å, while one other O atom moves 0.6 Å. At a charge of +4, one O atom nearby moves 2.9 Å, into the empty site, and then has 1 O at 1.18 Å, while one other O atom moves 1.9 Å towards the site. At a charge of −1 the defect has the localised hole. 72% of its orbital is on one O, with 18% in all on two more O nearby. The first O's bond to P, of 1.50 Å, lengthens by 0.08 Å, and its 2 bonds to Sr, of 2.43 to 2.56 Å, lengthen by 0.17 Å.", "At a charge of 0 it or the atoms near it can rearrange, but the best such structure that was found seems to miss being stable by 0.08 eV (which isn't settled) where it comes nearest: its 11 nearest O (at first 2.59 to 3.13 Å away) move by up to 0.2 Å outwards and 0.1 Å inwards, and two O have formed a bond of 1.48 Å.", "Where a closed shell's last filled and first empty orbitals lay close in energy and were at least partly localised, our DFT code relaxed it in r²SCAN both without spin and as a triplet. For the charge of +4, where they lay 0.20 eV apart, the triplet was then relaxed in VASP too, and there it lies 0.01 eV higher than the closed shell once the spread carriers have moved with the band edges (0.78 eV lower before). So the spin at +4 is unsure in r²SCAN. No state with opposed spins and no net moment was sought.", "For the charge of +4 the higher spin is passed over only for how its spread carriers are counted. With the true, wider gap the defect might hold them otherwise than in r²SCAN, and that spin might then be the lower. So the energy at a charge of +4 turns on that, and isn't settled. That leaves the list of stable charges and the level (+4/+1) unsettled.", "At a charge of −1 the defect can capture an electron from the conduction-band bottom, which frees 3.02 eV. The atoms then move, by 3.1 amu^½ Å in mass-weighted distance, and give 1.31 eV to phonons, so the emission peaks at 1.71 eV. Of that relaxation, 0.38 eV is the correction for the cell's size, mostly for the ions' polarisation beyond it. The motion and its forces are only those within the cell. By the forces that set off that motion, the phonons' mean energy is 80 meV, and so the Huang–Rhys factor is 16. That makes the band 0.76 eV wide at half its height in the cold, and 0.80 eV at 300 K. The two states' parabolas cross 0.56 eV up, which is the classical barrier to capture without light. Any error in HSE06's gap passes into these energies. Stiff modes rule the phonons' mean energy, so the Huang–Rhys factor is a lower bound. The electron is taken from its band's edge, though by this method it first traps itself in this crystal, by 0.80 eV, which would lower the zero-phonon line by as much. In our tests in GaN, this method's emission peaks were 0.15 to 0.9 eV too low.", "At a charge of +4 and +2 at least one starting structure didn't settle, or rearranged the whole cell, and is left out. At a charge of 0 or above, the vacancy's holes can bond the anions around it in many ways. So further starting structures brought those anions together, or moved one towards the empty site. The most promising new structures, if any, were also relaxed in r²SCAN, and count where it finds them clearly lower. A still lower one isn't ruled out.", "This method gives each carrier all of its band edge's move from r²SCAN to HSE06, or none of it, though a carrier may really take a part. Carriers that several atoms near the defect share are given none, which may leave the calculated state too low at a charge of +4 and +1. So the energy at a charge of +4 turns on that, and isn't settled. That leaves the same results unsettled.", "States at a charge of +3 and +2 aren't counted, since this method can't put a further, loosely held hole on the same footing as the trapped first one.", "There is only a bound on the energy at a charge of +2, so the levels on either side aren't settled. With the Fermi level at the valence-band top, Ti on Sr's site and a distant vacancy of Ti together seem to cost less, so there this vacancy may turn into such a pair. By this method a hole also traps itself in the perfect crystal, by 0.93 eV, so no more than the rest of its depth binds it to the defect. A charge of +3 may be stable too, since there is only a bound on its energy.", "These numbers aren't settled, and are only for information. The charges that came out stable are +4, +1, −1 and −2.", "O₂ is taken as no richer than at 1000 K and 1 bar, and all else is at 0 K. With the Fermi level less than 1.31 eV below the conduction-band bottom its energy is below zero, so it would form until it had pushed the Fermi level back.", "Separate calculations, on this crystal or similar ones, suggest that, at a charge of +2, the vacancy may have a lower structure than this search found, in which an atom of another element has left its own site for the empty one. So the values that this is estimated to change most aren't given, and others may be off by some tenths of an eV. The other values and notes are for the structures that were found, which may persist behind a barrier that wasn't calculated.", "At one or more charges, the potentials at the distant atoms, on which the correction for the supercell's size is aligned, disagree among themselves. So that correction is unusually uncertain there, and the values that it's likeliest to spoil aren't given."]}, "run_times": {"this_property": ["Our DFT code, r²SCAN single point (28 atoms, 36 k-points): 34 s on 4 vCPUs (Intel Xeon).", "Our DFT code, r²SCAN single point (28 atoms, 120 k-points): 10 s on 16 vCPUs (AMD EPYC).", "Our DFT code, HSE06 single point with band energies (28 atoms, 20 k-points, bands at 1 k-point): 56 s on 16 vCPUs (AMD EPYC).", "Our DFT code, r²SCAN single point with band energies (28 atoms, 60 k-points, bands at 4 k-points): 17 s on 16 vCPUs (Intel Xeon).", "Our DFT code, r²SCAN DFPT Γ-point phonons, permittivity and Born charges with their ground state (28 atoms, 36 k-points, further k-points of its own for the field's response): 4.5 min on 16 vCPUs (Intel Xeon).", "pydefect, finite-size charge corrections, 55 runs: 2 to 7 s each on 4 vCPUs, summing to 2.5 min.", "Our DFT code, r²SCAN relaxation of a supercell's atoms, to compare its spins, 2 runs (83 atoms, 1 k-point): 2.4 min (3 steps) and 16 min (spin-polarised, 13 steps) on 4 vCPUs (Intel Xeon).", "Its runs, timed or not, include those on the perfect crystal, and any on an element, but not those behind its hull of competing phases."]}}